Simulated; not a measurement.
{"formula": "SbO(AsO4)", "space_group": "P2_12_12_1", "property": "Mössbauer parameters", "of": {"nucleus": "121Sb"}, "method": {"name": "r²SCAN", "program": "dft", "known_error": "In our tests its isomer shifts missed 16 measured ones by 0.5 mm/s on average, and its quadrupole couplings missed 83 measured ones of various elements, three of them Sb's, by 10% in the median."}, "notes": ["The parameters are for atoms at rest. Velocities are for the γ ray of 37.13 keV. The coupling is eQVzz, for the ground level's tabulated quadrupole moment Q of −543 mb (Stone, IAEA, INDC(NDS)-0833, 2021).", "The isomer shift is against InSb, from the density at the nucleus by a straight line that is fitted to the measured shifts of 16 sites. In our tests that line put InSb itself at +0.47 mm/s, and not at zero. How well it ranks similar crystals hasn't been tested.", "Spin–orbit coupling is left out, which can move the gradients at and beside Sb. In our tests it moved some heavy elements' by next to nothing, and Bi's in Bi₂Se₃ by over half.", "The remaining notes are on the crystal's structure and ground state.", "The gap in r²SCAN is typically 20 to 30% too narrow, by our tests."], "caution": "The crystal's structure or ground state is in some doubt; see the notes after the results.", "structure": {"cell": {"a": 4.923, "b": 8.789, "c": 9.215}, "sites": [["Sb", "4a", 0.1171, 0.152, 0.3972], ["As", "4a", 0.1069, 0.5291, 0.7879], ["O", "4a", 0.0503, 0.5011, 0.9675], ["O", "4a", 0.0797, 0.8243, 0.0283], ["O", "4a", 0.1778, 0.6123, 0.2454], ["O", "4a", 0.1869, 0.0201, 0.8061], ["O", "4a", 0.2226, 0.706, 0.7494]], "relaxed_in": "r²SCAN", "starting_structure": "a calculated one from the Materials Project"}, "values": {"sites": {"Sb": {"isomer_shift_mm_per_s": 8.9, "quadrupole_coupling_mm_per_s": -3.3, "Vzz_1e21_V_per_m2": 7.52, "asymmetry": 0.57, "Vzz_axis": "towards a neighbouring O"}}}, "ground_state": {"method": "r²SCAN", "program": "dft", "energy_above_hull_meV_per_atom": 0, "magnetic_order": "none"}, "notes_on_the_results": {"notes": ["By Löwdin's projections, Sb's valence shell holds 0.95 s and 1.70 p electrons, of which the p orbital along the axis of Vzz holds 0.56 electrons, and the two across it 0.57 each on average. These counts move charge from anions to cations, so they compare only between sites with like neighbours, and to about 0.03 electron. In our tests an imbalance of under 0.2 electron followed the gradient poorly. In a few test crystals an s electron was worth about −19 mm/s of shift, and a p electron +1.", "The remaining notes are on the crystal's structure and ground state.", "Only estimates put some other structures of this formula higher, so one may still be lower. They rest partly on a stored DFT result in the DFT code's r²SCAN+rVV10, shifted by a fit to the scale of the DFT code's r²SCAN, and partly on a structure that a learned potential relaxed, and DFT didn't."]}, "run_times": {"this_property": ["r²SCAN single point with electric field gradients (28 atoms, 90 k-points): 15 s on 16 vCPUs (AMD EPYC).", "r²SCAN single point (28 atoms, 90 k-points): 23 s on 16 vCPUs (AMD EPYC).", "Together these used 10 vCPU-minutes."]}}